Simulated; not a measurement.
{"formula": "NdRe2", "space_group": "P6_3/mmc", "property": "surface energy and work function", "of": {"face": "(1 0 -1 0)", "termination": "Nd2Re, with 2 Re at 0.79 Å beneath it as cut"}, "method": {"name": "r²SCAN on a slab", "program": "our DFT code", "known_error": "In our r²SCAN tests, work functions were 0.2 eV too low on average and up to 0.7 (37 faces of 16 crystals), and five elements' mean surface energies within 21% of measurement; compounds' are untested."}, "notes": ["The surface stress is rough: in our test on one face of a metal, it went from 0.8 to 1.9 N/m with the mesh and the thickness.", "The cut breaks 32.7 Nd–Re (3.19 to 3.22 Å), 8.2 Nd–Nd (3.36 Å) and 8.2 Re–Re (2.70 Å) bonds per nm², for the two new faces together.", "The slab is bare and stoichiometric. A learned potential (PET-OMat) chose its cut and starting positions, from which r²SCAN relaxed it. A reconstruction may have been missed, and no other thickness was tried.", "The values leave out spin–orbit coupling.", "The remaining notes are on the crystal's structure and ground state.", "Nd is calculated as trivalent, with its 4f electrons held in the core, so their moment and levels are left out. Its PAW file is pslibrary's, regenerated with an added f projector that was set by agreement with VASP.", "The ground state's values with spin–orbit coupling are our DFT code's without it, plus the changes that VASP finds in r²SCAN, since our DFT code can't add it with our PAW files that hold 4f electrons in the core."], "values": {"surface_energy_J_per_m2": 1.61, "work_function_eV": 2.78, "tensile_surface_stress_averaged_over_directions_N_per_m": 2.6, "outer_atoms_move_out_from_slab_middle_A": {"Nd": 0.22, "Re": -0.41}}, "structure": {"cell": {"a": 5.497, "c": 8.908}, "sites": [["Nd", "4f", "1/3", "2/3", 0.0622], ["Re", "2a", 0, 0, 0], ["Re", "6h", 0.8303, 0.6606, 0.25]], "relaxed_in": "r²SCAN", "starting_structure": "a calculated one from the Materials Project", "slab": {"atoms": 36, "thickness_A": 14.3, "surface_cell": {"a": 5.5, "b": 8.91, "gamma": 90.0}}}, "ground_state": {"method": "r²SCAN", "program": "our DFT code", "energy_above_hull_meV_per_atom": 21, "magnetic_order_without_4f_moments": "none"}, "run_times": {"this_property": ["The learned potential PET-OMat, first guess at the structure, which DFT may not use (12 atoms): 10 s on 4 vCPUs (AMD EPYC).", "The learned potential PET-OMat, screening and relaxations of candidate slabs, 3 runs (at most 112 atoms): from 75 s (1 face) to 6.6 min (12 faces) on 16 vCPUs (AMD EPYC), summing to 9.2 min.", "Our DFT code, r²SCAN relaxation in a fixed cell, 5 runs (cell with vacuum): from 22 s (24 atoms, 49 k-points, 5 steps) to 8.9 min (72 atoms, 16 k-points, 13 steps) on 16 vCPUs, summing to 13 min.", "Our DFT code, r²SCAN single point, 9 runs: from 21 s (24 atoms, 100 k-points, cell with vacuum) to 3.0 min (72 atoms, 30 k-points, cell with vacuum) on 16 vCPUs (AMD EPYC), summing to 9.8 min.", "Our DFT code, r²SCAN single point (12 atoms, 800 k-points): 21 s on 4 vCPUs (AMD EPYC).", "Together these used 8.5 vCPU-hours.", "These runs were for 5 cuts of its faces together."]}}